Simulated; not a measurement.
{"material": "amorphous Ti₀.₇Ta₀.₃O₂.₁₅ on 4H-SiC", "family": "amorphous insulators on GaN and silicon carbide", "design": {"channel": "4H-SiC", "host": "Ti", "guest": "Ta", "share": 0.3, "nitrogen": 0}, "what": "one cell of amorphous Ti₀.₇Ta₀.₃O₂.₁₅", "formula": "Ta10Ti23O71", "method": "Quenched from the melt with the learned potential PET-MAD, which also gave the vibrations, and relaxed with its cell in r²SCAN (our DFT code). The gap with vibrations is from one snapshot, so its difference from the gap at rest is noisy. A gap is at Γ. It passes over one filled level for every 20 anions, and up to as many empty ones that are spread over fewer than ten atoms. The number of empty levels that are passed over is 0 in r²SCAN, 0 in HSE06, and in dielectric-dependent PBE0 0 at rest and 2 in the snapshot. So those four gaps may not all end on the same level. With no empty level passed over in each, and the same filled ones, the gaps would be 3.29, 4.47, 4.99 and 4.78 eV. Our DFT code is version 0.2.0, and VASP is version 6.6.1, in our patched build r10. PET-MAD gives forces in two ways, as the gradient of its energy and by a quicker direct prediction, which needn't agree with it. This cell was quenched with the gradient, and the glasses in the method's own check against measurements with the direct forces. The optical permittivity is from r²SCAN in VASP.", "check_against_measurements": {"summary": "Barriers for holes were compared with 18 photoemission values from three groups, mostly of simple oxides on GaN. A change of insulator within one group's values was 0.63 eV off, against 1.03 eV for predicting no change, but among the metal oxides alone it was hardly better than predicting no change. Barriers for electrons failed the same check (1.6 eV off, no better than no change), and oxynitrides, the interface's own dipole and the other properties are unchecked.", "properties": {"barrier for holes": {"bar": "missed, with an error in a change of 0.63 eV, where 0.5 was allowed and predicting no change gives 1.03", "least_change_taken_as_resolved": "0.65 eV"}}, "failed": {"barrier for electrons": "an error in a change of 1.63 eV, against a bar of 0.50 and 1.60 for predicting no change"}}, "known_limit": "Against 12 measured cases on GaN and SiC, ten of this method's conduction edges were within about 0.8 eV, as often high as low. MgO's was about 3 eV too low, and that of an oxide of Al and Ti 1.5 eV too high. So a change in the barrier for electrons between insulators was no better than predicting none.", "caveats": ["By our own rule, a cell is partly crystallised if its cations' strongest Bragg peak is over half a perfect crystal's. Glassy ones have 0.15 to 0.4 of it, and some lie between.", "The hybrid's gaps of these glasses can miss those of real films by about 2 eV either way. Silica's is 9.9 eV against a measured 8.9 (Afanas'ev and Stesmans, 2000), and MgO's barriers on GaN are 2.3 eV for holes and 0.1 for electrons, against a measured 1.2 and 2.8 (Supardan and colleagues, 2019)."], "quench_ps": 14.1, "partly_crystallised": false, "density_g_cm3": 4.665, "optical_permittivity_zz": 4.459, "gap_ev": {"r2scan": 3.295, "hse06": 4.466, "dielectric_dependent_pbe0": 4.989, "dielectric_dependent_pbe0_with_vibrations": 4.995}, "cations": {"Ta": {"anions_around": 5.8, "median_bond_angstrom": 1.989}, "Ti": {"anions_around": 5.174, "median_bond_angstrom": 1.907}}, "largest_force_left_ev_angstrom": 0.038, "structure_from_learned_potential": {"lattice_angstrom": [[11.326, 0.0, 0.0], [0.0, 11.326, 0.0], [0.0, 0.0, 11.326]], "sites_fractional": [["O", 0.0419, 0.0466, 0.2533], ["Ta", 0.7376, 0.3957, 0.5955], ["Ti", 0.9156, 0.608, 0.5748], ["Ti", 0.9647, 0.5048, 0.2788], ["O", 0.1169, 0.388, 0.863], ["O", 0.4308, 0.3235, 0.387], ["O", 0.8702, 0.7667, 0.5769], ["Ti", 0.5557, 0.9393, 0.1244], ["Ta", 0.8827, 0.327, 0.0792], ["Ti", 0.2742, 0.5645, 0.3623], ["O", 0.871, 0.3696, 0.8997], ["O", 0.6309, 0.6151, 0.2988], ["Ti", 0.1919, 0.5333, 0.6227], ["Ti", 0.127, 0.7668, 0.7559], ["O", 0.2423, 0.4348, 0.4762], ["O", 0.7503, 0.1477, 0.8441], ["O", 0.2742, 0.74, 0.3261], ["O", 0.7155, 0.2994, 0.0408], ["Ti", 0.1812, 0.8104, 0.4589], ["O", 0.7423, 0.2618, 0.4873], ["Ti", 0.4352, 0.1672, 0.7595], ["Ta", 0.4908, 0.8975, 0.6477], ["O", 0.8746, 0.4752, 0.6742], ["O", 0.5288, 0.241, 0.8682], ["O", 0.3704, 0.036, 0.6552], ["O", 0.3032, 0.4411, 0.2402], ["O", 0.3586, 0.5018, 0.6488], ["O", 0.0028, 0.1567, 0.488], ["O", 0.4243, 0.6679, 0.1374], ["Ti", 0.0236, 0.0013, 0.3997], ["O", 0.7457, 0.562, 0.5261], ["O", 0.4103, 0.8922, 0.4951], ["Ti", 0.4561, 0.5514, 0.0232], ["O", 0.8086, 0.0249, 0.6515], ["O", 0.6556, 0.8152, 0.1295], ["O", 0.2699, 0.5568, 0.0162], ["O", 0.6154, 0.9958, 0.5162], ["Ti", 0.2519, 0.9323, 0.995], ["O", 0.6144, 0.0681, 0.0448], ["O", 0.6244, 0.5646, 0.0578], ["O", 0.4597, 0.8852, 0.2594], ["O", 0.8299, 0.6926, 0.0236], ["Ti", 0.4173, 0.3869, 0.5268], ["O", 0.8505, 0.1583, 0.1512], ["O", 0.428, 0.5672, 0.4124], ["O", 0.9666, 0.5481, 0.4412], ["Ta", 0.7156, 0.6598, 0.1518], ["O", 0.5483, 0.0294, 0.7627], ["O", 0.2951, 0.1753, 0.8436], ["Ta", 0.1598, 0.227, 0.9232], ["O", 0.2014, 0.6429, 0.5001], ["O", 0.6298, 0.0275, 0.2596], ["Ti", 0.3137, 0.0682, 0.504], ["O", 0.429, 0.1001, 0.3988], ["O", 0.4731, 0.5837, 0.8636], ["O", 0.0377, 0.195, 0.8013], ["O", 0.9433, 0.9346, 0.0492], ["O", 0.2446, 0.6455, 0.7498], ["O", 0.3752, 0.1726, 0.1719], ["Ti", 0.8484, 0.1503, 0.5433], ["O", 0.1514, 0.0674, 0.0103], ["O", 0.2067, 0.8619, 0.864], ["O", 0.057, 0.3527, 0.3427], ["O", 0.0376, 0.835, 0.4023], ["O", 0.0505, 0.6219, 0.669], ["Ti", 0.9965, 0.0694, 0.103], ["Ti", 0.3449, 0.7913, 0.1875], ["Ti", 0.1121, 0.3081, 0.4771], ["Ti", 0.6822, 0.1563, 0.1603], ["O", 0.8699, 0.263, 0.6586], ["O", 0.0113, 0.4517, 0.095], ["Ta", 0.4344, 0.3086, 0.2147], ["O", 0.1264, 0.5645, 0.2532], ["O", 0.7558, 0.8984, 0.8929], ["Ta", 0.5902, 0.6172, 0.4604], ["O", 0.86, 0.6172, 0.2352], ["Ta", 0.7596, 0.8818, 0.5384], ["O", 0.5758, 0.4482, 0.5326], ["O", 0.9833, 0.7847, 0.8324], ["O", 0.0094, 0.2233, 0.0308], ["Ta", 0.9808, 0.3506, 0.7704], ["O", 0.2174, 0.3125, 0.0566], ["O", 0.8558, 0.993, 0.4403], ["Ti", 0.8828, 0.8193, 0.9496], ["O", 0.6687, 0.3744, 0.7391], ["O", 0.0875, 0.391, 0.6266], ["O", 0.2333, 0.2026, 0.4981], ["O", 0.4113, 0.909, 0.0426], ["O", 0.4555, 0.4021, 0.0698], ["O", 0.2063, 0.8396, 0.112], ["Ti", 0.7102, 0.0021, 0.7855], ["O", 0.5116, 0.6932, 0.5986], ["O", 0.6611, 0.8576, 0.6815], ["O", 0.5976, 0.2673, 0.2314], ["Ti", 0.5242, 0.9786, 0.3851], ["Ti", 0.412, 0.641, 0.7316], ["Ta", 0.1841, 0.4664, 0.1154], ["O", 0.1534, 0.8405, 0.6187], ["O", 0.4361, 0.2664, 0.6353], ["O", 0.6626, 0.7813, 0.447], ["O", 0.191, 0.9811, 0.4365], ["O", 0.4145, 0.8093, 0.7589], ["O", 0.8522, 0.3869, 0.2293], ["Ti", 0.6808, 0.2826, 0.879]]}, "structure_after_r2scan": {"lattice_angstrom": [[11.315, 0.09, -0.041], [0.09, 11.175, 0.062], [-0.041, 0.062, 11.393]], "sites_fractional": [["O", 0.044, 0.0486, 0.251], ["Ta", 0.738, 0.3972, 0.5983], ["Ti", 0.9166, 0.6073, 0.5717], ["Ti", 0.9651, 0.5035, 0.2771], ["O", 0.119, 0.3923, 0.8612], ["O", 0.431, 0.3193, 0.3857], ["O", 0.8702, 0.7678, 0.5706], ["Ti", 0.5517, 0.944, 0.1278], ["Ta", 0.8819, 0.33, 0.0763], ["Ti", 0.2713, 0.5659, 0.3601], ["O", 0.8737, 0.3752, 0.9002], ["O", 0.6329, 0.6173, 0.3015], ["Ti", 0.193, 0.531, 0.6218], ["Ti", 0.126, 0.7657, 0.7539], ["O", 0.2421, 0.4344, 0.4741], ["O", 0.75, 0.1488, 0.8427], ["O", 0.2713, 0.7423, 0.3255], ["O", 0.7152, 0.3015, 0.0381], ["Ti", 0.1795, 0.8114, 0.459], ["O", 0.742, 0.2632, 0.4886], ["Ti", 0.4347, 0.1639, 0.7575], ["Ta", 0.4923, 0.8909, 0.6501], ["O", 0.8739, 0.4798, 0.6767], ["O", 0.5262, 0.2392, 0.8671], ["O", 0.369, 0.0314, 0.6582], ["O", 0.3046, 0.4406, 0.239], ["O", 0.3603, 0.4987, 0.6467], ["O", 0.0032, 0.1582, 0.4863], ["O", 0.4212, 0.6657, 0.1415], ["Ti", 0.0211, 0.0043, 0.3975], ["O", 0.7448, 0.564, 0.5271], ["O", 0.4087, 0.889, 0.4983], ["Ti", 0.4561, 0.5507, 0.0247], ["O", 0.8096, 0.0243, 0.6505], ["O", 0.6556, 0.8182, 0.1325], ["O", 0.2688, 0.559, 0.0154], ["O", 0.6114, 0.0009, 0.5202], ["Ti", 0.2511, 0.9297, 0.9909], ["O", 0.6145, 0.0707, 0.0475], ["O", 0.6224, 0.5662, 0.0619], ["O", 0.4584, 0.8849, 0.2606], ["O", 0.83, 0.6879, 0.026], ["Ti", 0.4183, 0.3854, 0.5234], ["O", 0.8504, 0.1585, 0.1484], ["O", 0.4269, 0.5677, 0.4125], ["O", 0.9679, 0.5395, 0.4419], ["Ta", 0.7163, 0.661, 0.1535], ["O", 0.549, 0.0258, 0.7643], ["O", 0.2953, 0.176, 0.8427], ["Ta", 0.1614, 0.2282, 0.9239], ["O", 0.2027, 0.6434, 0.4996], ["O", 0.6275, 0.0297, 0.2625], ["Ti", 0.3132, 0.0645, 0.5067], ["O", 0.4236, 0.0959, 0.3984], ["O", 0.474, 0.5754, 0.8646], ["O", 0.037, 0.197, 0.8059], ["O", 0.9454, 0.932, 0.048], ["O", 0.2457, 0.6429, 0.7492], ["O", 0.3887, 0.164, 0.1711], ["Ti", 0.8499, 0.1524, 0.544], ["O", 0.152, 0.0663, 0.0098], ["O", 0.207, 0.8609, 0.8596], ["O", 0.062, 0.3493, 0.3362], ["O", 0.036, 0.8363, 0.4004], ["O", 0.0514, 0.6209, 0.6669], ["Ti", 0.9973, 0.0688, 0.101], ["Ti", 0.3434, 0.793, 0.1871], ["Ti", 0.1126, 0.3096, 0.4753], ["Ti", 0.6826, 0.1572, 0.1626], ["O", 0.8704, 0.2669, 0.6587], ["O", 0.0115, 0.4548, 0.0956], ["Ta", 0.4359, 0.3053, 0.2144], ["O", 0.1271, 0.5663, 0.2531], ["O", 0.7569, 0.8973, 0.8944], ["Ta", 0.588, 0.6181, 0.4598], ["O", 0.8618, 0.6237, 0.241], ["Ta", 0.757, 0.8855, 0.5367], ["O", 0.5762, 0.4475, 0.5299], ["O", 0.9827, 0.7801, 0.8327], ["O", 0.0108, 0.2257, 0.032], ["Ta", 0.9814, 0.3555, 0.7715], ["O", 0.2196, 0.3115, 0.0583], ["O", 0.8536, 0.9972, 0.439], ["Ti", 0.8849, 0.8151, 0.9502], ["O", 0.6671, 0.3787, 0.7401], ["O", 0.0894, 0.3899, 0.6263], ["O", 0.2338, 0.2037, 0.5046], ["O", 0.4092, 0.9091, 0.0443], ["O", 0.4566, 0.3991, 0.0688], ["O", 0.2042, 0.8354, 0.1061], ["Ti", 0.712, 0.0017, 0.7845], ["O", 0.5117, 0.6936, 0.6014], ["O", 0.6647, 0.8552, 0.6816], ["O", 0.6018, 0.2751, 0.2321], ["Ti", 0.5235, 0.9744, 0.388], ["Ti", 0.4126, 0.6365, 0.7331], ["Ta", 0.1844, 0.4679, 0.1146], ["O", 0.1496, 0.8417, 0.6179], ["O", 0.4409, 0.2616, 0.6322], ["O", 0.6537, 0.7889, 0.4466], ["O", 0.1879, 0.9836, 0.4365], ["O", 0.4176, 0.8055, 0.7645], ["O", 0.8501, 0.3909, 0.2257], ["Ti", 0.6756, 0.2838, 0.879]]}, "run_times": ["r²SCAN and HSE06 on the channel's crystal in our DFT code (8 atoms): 8 s on 16 vCPUs (Intel Xeon).", "melt and quench of the insulator on the channel with PET-MAD, 10 runs (284 atoms): 1,342 to 14,908 s each on 16 vCPUs (AMD EPYC).", "r²SCAN relaxation of the stack in our DFT code, 10 runs (380 atoms): 251 to 681 s each on 16 vCPUs (AMD EPYC, Intel Xeon).", "melt, quench and vibrations of the glass with PET-MAD, on its energy's gradient, 6 runs (104 atoms): 3,385 to 3,578 s each on 4 vCPUs (AMD EPYC).", "r²SCAN relaxation of the glass in our DFT code, 6 runs (104 atoms): 181 to 881 s each on 16 vCPUs (AMD EPYC, Intel Xeon).", "levels of the glass in our DFT code, once with HSE06 and twice with dielectric-dependent PBE0, 6 runs (104 atoms): 277 to 481 s each on 16 vCPUs (AMD EPYC, Intel Xeon)."]}